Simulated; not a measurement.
{"formula": "Ca3MgO4", "space_group": "Pmmm", "property": "large polarons", "method": {"name": "r²SCAN, by Fröhlich's model and Feynman's solution of it, from the band masses, the Born charges and the vibrations at Γ", "program": "dft", "known_error": "In our tests on six simple semiconductors and halides, the electrons' coupling lay within 20% of the value that follows from measurements in five (listed by Devreese, arXiv:cond-mat/0004497) and was half of it in CuCl (whose measured phonon we took from memory), and holes, edges of d or f bands and compounds of Pb, Bi or Po weren't tested."}, "notes": ["The remaining notes are on the crystal's structure and ground state.", "The gap in r²SCAN is typically 20 to 30% too narrow, by our tests."], "caution": "Some of these results are doubtful; see the notes after them.", "values": {"electron_frohlich_coupling": null, "electron_polaron_binding_meV": null, "electron_polaron_mass_m_e": null, "hole_frohlich_coupling": null, "hole_polaron_binding_meV": null, "hole_polaron_mass_m_e": null, "mean_longitudinal_polar_phonon_meV": null}, "structure": {"cell": {"a": 3.284, "b": 4.7, "c": 6.607}, "sites": [["Ca", "1a", 0, 0, 0], ["Ca", "2t", 0.5, 0.5, 0.2577], ["Mg", "1c", 0, 0, 0.5], ["O", "1e", 0, 0.5, 0], ["O", "1g", 0, 0.5, 0.5], ["O", "2s", 0.5, 0, 0.2707]], "relaxed_in": "r²SCAN", "starting_structure": "a calculated one from the Open Quantum Materials Database"}, "ground_state": {"method": "r²SCAN", "program": "dft", "energy_above_hull_meV_per_atom": 85, "magnetic_order": "none"}, "notes_on_the_results": {"notes": ["A vibration at Γ is imaginary, at 102i cm⁻¹, so the crystal would distort. That vibration's kinetic energy is 53% O and 47% Mg. The model can't be solved with that vibration. ε∞, which doesn't depend on the vibrations, is 3.47."]}, "run_times": {"this_property": ["r²SCAN DFPT Γ-point phonons, permittivity and Born charges with their ground state (8 atoms, 96 k-points, further k-points of its own for the field's response): 16 s on 16 vCPUs (AMD EPYC).", "r²SCAN single point with band energies, 4 runs (8 atoms, 96 k-points): from 5 s (bands at 4 k-points) to 9 s (bands at 56 k-points) on 4 vCPUs (AMD EPYC), summing to 28 s.", "Together these used 6.1 vCPU-minutes."]}}